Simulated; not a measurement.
{"formula": "MnScSe3", "space_group": "R-3", "property": "magnetic moments under pressure", "method": {"name": "r²SCAN, from cells of slightly less and more volume with the shape and atoms relaxed, at 0 K", "program": "dft", "known_error": "In our tests of r²SCAN on three strongly magnetic metals, the net moment's fall with pressure was within 12% of the measured one in two of them, but three times too small in YFe₂, and in 29 crystals whose d ln m/d ln V was 1 or more, another meta-GGA found no magnetic order in half, and typically differed by a factor of two in the rest."}, "notes": ["The remaining notes are on the crystal's structure and ground state.", "Without a U, r²SCAN can turn an insulating sulfide or selenide with moments into a metal, as r²SCAN did GaV₄S₈ in our tests, though most such metals had no gap in HSE06 either.", "r²SCAN can give a metal moments that are too large, or that the real one lacks, and can choose the wrong order."], "caution": "The crystal's structure or ground state is in some doubt; see the notes after the results.", "structure": {"cell": {"a": 6.615, "c": 17.918}, "sites": [["Mn", "6c", 0, 0, 0.1579], ["Sc", "6c", 0, 0, 0.3442], ["Se", "18f", 0.0146, 0.3583, 0.419]], "relaxed_in": "r²SCAN", "starting_structure": "a calculated one from the Alexandria database"}, "values": {"log_moment_slope_with_log_volume": 0.52, "hydrostatic_bulk_modulus_GPa": 65.9}, "ground_state": {"method": "r²SCAN", "program": "dft", "energy_above_hull_meV_per_atom": 96, "magnetic_order": "ferromagnetic"}, "notes_on_the_results": {"notes": ["With 2% less and more volume (steps of 0.02 in ln V), and the shape and atoms relaxed, in the same magnetic order, the pressure changes by +1.37 and −1.26 GPa, which is a bulk modulus of 65.9 GPa. Each 1% of volume changes a by 0.34% and c by 0.31%.", "The integral of the spin density's size, which is 0.95 μB per atom, changes by −1.02% when squeezed and by +1.05% when stretched, so d ln m/d ln V is 0.52. The net moment doesn't change.", "The remaining notes are on the crystal's structure and ground state.", "The Mn ions lie on a symmetry axis and, by a rough count from the net moment, may have their d level partly filled, and no run started from a Jahn–Teller distortion that alternates from ion to ion. So r²SCAN could have missed a gap that needs such a distortion, or an order of the orbitals or charges."]}, "run_times": {"this_property": ["r²SCAN relaxation in a fixed cell, 5 runs (10 atoms, 432 k-points, spin-polarised): from 11 s (1 step) to 32 s (2 steps) on 16 vCPUs, summing to 1.8 min."]}}